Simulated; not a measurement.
{"material": "NbSn₂ on 4H-SiC(000-1)", "family": "contacts to silicon carbide", "design": {"semiconductor": "4H-SiC", "face": "(000-1)", "contact": "NbSn2"}, "name": "NbSn₂ on 4H-SiC(000-1)", "semiconductor": "4H-SiC", "semiconductor_face": "(000-1)", "contact": "NbSn2", "contact_structure": "relaxed from COD 1528219", "contact_space_group": "Fddd", "spin": "none, so any magnetic order is left out", "terminating_element": null, "segregated_element": null, "method": "Periodic cells of alternating semiconductor and contact, each with two interfaces and its own orientation of the contact, which takes the strain. The learned potential PET-MAD chose each cell's endings and arrangement. Our DFT code then relaxed all but the semiconductor's middle in r²SCAN (PAW, 480 eV). A barrier joins r²SCAN's Fermi level to the bulk's HSE06 band edges through the electrostatic potential in that middle, with spin–orbit coupling in the valence edge. It is the named face's, and the interface energy is the mean of that face's and the opposite one's. The interface energy is against the bulk semiconductor and the strained contact, whose strain energy is the learned potential's, at the chemical potentials given, which are in the middle of any range that is left free, and against the pure element for any added atoms. That with no reservoir has each cell at the potentials that favour it least, of those that the two crystals allow. A relaxation has settled once its forces are under 0.12 eV/Å and the next step promises under 0.03 eV, or once they are under 0.35 eV/Å and two steps have gained under 0.03 eV.", "check_against_measurements": {"summary": "This method failed its comparison with measurements on such contacts. Against 8 published barriers of cleanly laid or reacted contacts on bare 6H-SiC, it was 0.39 eV off (root mean square), and 0.18 eV too high on average. Seven more, on oxygen-covered 3C-SiC, were 0.71 eV too low. Over all 15, the difference between two contacts was 0.51 eV off, which is worse than the 0.41 eV of predicting none, and had the right sign in only 12 of 23 pairs that differ by 0.2 eV or more. Most compounds, and interface energies, are unchecked. The calculated gaps are 0.11 to 0.14 eV under the measured ones in Hara's thesis (Kyoto University). So these values are this method's, and aren't known to be a real contact's.", "properties": {}}, "notes": ["with one cell, the barrier is that of the arrangement found, and another search could give a different one", "on this polar face the barrier is rough, as the potential's slope in the semiconductor's middle is followed in a straight line to the face", "every interface is clean and at 0 K; the search lets the outer 3 to 4 Å of each crystal mix, which for a reactive metal can take up most or all of the contact, as that may be only 11 Å thick", "the search is short and can miss the lowest arrangement, and the barriers have no image lowering or band bending", "the k-mesh is shifted to leave out the zone's centre, so states at a band's very edge aren't sampled; a negative barrier means that the Fermi level lies in the band, and its size is rough", "VASP supplied the band edges' small steps from the k-mesh to the true extrema, and the spin–orbit shift", "the search could add or remove outer atoms, so the element that meets the contact needn't be the one that usually ends this face"], "electron_barrier_eV": 2.17, "hole_barrier_eV": 0.96, "hse06_band_gap_eV": 3.14, "interface_energy_J_per_m2": 1.55, "interface_energy_with_no_reservoir_J_per_m2": 1.92, "values_are": "means over the cells", "cells_without_a_result": 0, "barrier_standard_error_eV": 0.27, "barrier_standard_error_is": "from the 0.27 eV by which such a contact's cells usually scatter", "chemical_potentials_against_the_elements_eV": {"Si": -0.36, "C": -0.36, "Nb": -0.3, "Sn": -0.15}, "cells": [{"contact_face": "(001)", "contact_strains_percent": [-6.5, -6.6], "area_angstrom2": 24.6, "formula": "C24Nb8Si26Sn13", "electron_barrier_eV": 2.17, "hole_barrier_eV": 0.96, "interface_energy_J_per_m2": 1.55, "rough_electron_barrier_at_the_opposite_face_eV": 0.73, "k_mesh": [6, 6, 1], "largest_force_eV_per_angstrom": 0.066, "relaxation_settled": true, "thickest_mixed_layer_angstrom": 0.0, "contact_atoms": 21, "contact_atoms_over_3.6_angstrom_from_the_semiconductors": 14, "structure_from_the_learned_potential": {"lattice_angstrom": [[4.614, 2.664, 0.0], [-4.614, 2.664, 0.0], [-1.313, 0.511, 39.22]], "species": ["Sn", "Nb", "Nb", "Si", "Si", "Si", "C", "C", "C", "Si", "Si", "Si", "C", "C", "C", "Si", "Si", "Si", "C", "C", "C", "Si", "Si", "Si", "C", "C", "C", "Si", "Si", "Si", "C", "C", "C", "Si", "Si", "Si", "C", "C", "C", "Si", "Si", "Si", "C", "C", "C", "Si", "Si", "Si", "C", "C", "C", "Si", "Si", "Sn", "Nb", "Nb", "Sn", "Sn", "Sn", "Sn", "Nb", "Nb", "Sn", "Sn", "Sn", "Sn", "Nb", "Nb", "Sn", "Sn", "Sn"], "cartesian_positions_angstrom": [[1.552, 1.088, -12.935], [-0.071, 3.494, -12.307], [-1.439, 0.892, -12.376], [-4.594, 2.678, -10.365], [-1.562, 2.673, -10.359], [1.542, 2.651, -10.359], [0.0, 3.554, -9.783], [3.075, 3.552, -9.786], [-3.077, 3.554, -9.732], [-1.537, 0.89, -7.872], [-0.001, 3.554, -7.874], [-3.075, 3.555, -7.848], [-0.004, 1.781, -7.259], [1.538, 4.437, -7.26], [-1.534, 4.445, -7.259], [-0.002, 1.778, -5.351], [1.538, 4.439, -5.351], [-1.535, 4.443, -5.35], [1.539, 0.89, -4.73], [-1.538, 0.89, -4.726], [0.0, 3.552, -4.726], [1.538, 0.888, -2.832], [-1.538, 0.888, -2.832], [0.0, 3.552, -2.832], [-1.538, 2.664, -2.209], [0.0, 0.0, -2.209], [1.538, 2.664, -2.209], [-1.538, 2.664, -0.315], [0.0, 0.0, -0.315], [1.538, 2.664, -0.315], [1.538, 0.888, 0.315], [-1.538, 0.888, 0.315], [0.0, 3.552, 0.315], [1.538, 0.888, 2.203], [-1.538, 0.888, 2.203], [0.0, 3.552, 2.203], [0.0, 1.776, 2.826], [1.538, 4.44, 2.826], [-1.538, 4.44, 2.826], [-0.002, 1.778, 4.724], [1.54, 4.435, 4.724], [-1.536, 4.44, 4.727], [1.532, 0.884, 5.338], [-1.534, 0.886, 5.362], [0.002, 3.555, 5.361], [1.521, 0.875, 7.223], [-1.522, 0.879, 7.269], [0.003, 3.566, 7.268], [-1.544, 2.663, 7.832], [1.537, 2.654, 7.831], [0.004, -0.0, 7.901], [1.721, 2.381, 9.682], [-1.684, 2.965, 9.682], [-4.592, 2.676, 10.22], [0.015, 2.672, 11.638], [-2.291, 1.338, 11.669], [-2.292, 4.001, 12.724], [0.775, 4.019, 14.169], [-0.739, 1.317, 14.168], [-2.29, 4.001, 15.713], [-4.596, 2.669, 16.667], [0.015, 2.669, 16.725], [-2.29, 1.335, 17.679], [-0.755, 4.003, 19.206], [0.791, 1.333, 19.205], [-2.295, 1.328, 20.675], [-2.283, 3.988, 21.715], [-4.601, 2.675, 21.762], [0.044, 2.67, 22.548], [3.087, 2.574, 24.286], [-2.959, 2.524, 24.175]]}, "structure_relaxed_in_r2scan": {"lattice_angstrom": [[4.614, 2.664, 0.0], [-4.614, 2.664, 0.0], [-1.496, 0.653, 39.355]], "species": ["Sn", "Nb", "Nb", "Si", "Si", "Si", "C", "C", "C", "Si", "Si", "Si", "C", "C", "C", "Si", "Si", "Si", "C", "C", "C", "Si", "Si", "Si", "C", "C", "C", "Si", "Si", "Si", "C", "C", "C", "Si", "Si", "Si", "C", "C", "C", "Si", "Si", "Si", "C", "C", "C", "Si", "Si", "Si", "C", "C", "C", "Si", "Si", "Sn", "Nb", "Nb", "Sn", "Sn", "Sn", "Sn", "Nb", "Nb", "Sn", "Sn", "Sn", "Sn", "Nb", "Nb", "Sn", "Sn", "Sn"], "cartesian_positions_angstrom": [[1.558, 1.079, -13.001], [-0.094, 3.488, -12.373], [-1.416, 0.835, -12.399], [-4.598, 2.683, -10.392], [-1.552, 2.676, -10.391], [1.543, 2.637, -10.398], [0.01, 3.552, -9.776], [3.07, 3.55, -9.772], [-3.073, 3.545, -9.738], [-1.537, 0.885, -7.873], [0.004, 3.55, -7.875], [-3.075, 3.548, -7.864], [-0.001, 1.775, -7.256], [1.54, 4.434, -7.255], [-1.534, 4.438, -7.258], [-0.002, 1.777, -5.352], [1.537, 4.436, -5.352], [-1.536, 4.442, -5.353], [1.538, 0.887, -4.732], [-1.538, 0.888, -4.727], [-0.001, 3.552, -4.727], [1.538, 0.888, -2.832], [-1.538, 0.888, -2.832], [0.0, 3.552, -2.832], [-1.538, 2.664, -2.209], [0.0, 0.0, -2.209], [1.538, 2.664, -2.209], [-1.538, 2.664, -0.315], [0.0, 0.0, -0.315], [1.538, 2.664, -0.315], [1.538, 0.888, 0.315], [-1.538, 0.888, 0.315], [0.0, 3.552, 0.315], [1.538, 0.888, 2.203], [-1.538, 0.888, 2.203], [0.0, 3.552, 2.203], [0.0, 1.776, 2.826], [1.538, 4.44, 2.826], [-1.538, 4.44, 2.826], [-0.002, 1.777, 4.726], [1.538, 4.435, 4.726], [-1.536, 4.441, 4.728], [1.535, 0.884, 5.34], [-1.535, 0.888, 5.36], [0.001, 3.553, 5.359], [1.525, 0.878, 7.226], [-1.524, 0.883, 7.267], [0.005, 3.563, 7.265], [-1.54, 2.665, 7.844], [1.538, 2.657, 7.845], [0.006, 0.001, 7.887], [1.692, 2.376, 9.695], [-1.687, 2.952, 9.694], [-4.605, 2.666, 10.194], [0.006, 2.668, 11.649], [-2.298, 1.331, 11.679], [-2.297, 3.998, 12.696], [0.767, 4.003, 14.216], [-0.746, 1.32, 14.215], [-2.295, 3.988, 15.727], [-4.606, 2.66, 16.682], [0.015, 2.659, 16.825], [-2.293, 1.332, 17.742], [-0.76, 3.986, 19.275], [0.786, 1.323, 19.278], [-2.312, 1.316, 20.748], [-2.294, 3.974, 21.766], [-4.609, 2.662, 21.842], [0.033, 2.659, 22.624], [3.084, 2.568, 24.35], [-2.95, 2.524, 24.255]]}}], "notes_on_the_results": {"notes": ["the search could add or remove atoms at the chemical potentials given, as if from a reservoir, and the interface energy includes what that gained; had the two crystals been their only source, with pure elements left over, the same cells would give 1.92 J/m², or less if those elements reacted in turn"]}, "run_times": ["structure search with the learned potential PET-MAD (71 atoms): 450 s on 16 vCPUs (AMD EPYC).", "r²SCAN relaxation in our DFT code (71 atoms): 102 s on 16 vCPUs (AMD EPYC).", "r²SCAN single point in our DFT code (71 atoms): 114 s on 16 vCPUs (AMD EPYC)."]}